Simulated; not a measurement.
{"material": "amorphous Al₅₉Si₄₁ oxynitride with 24% N", "family": "silicate, aluminate and oxynitride glasses", "design": {"Al": 59, "Mg": 0, "Sr": 0, "La": 0, "Y": 0, "Sc": 0, "Ta": 0, "Ti": 0, "nitrogen": 24}, "nominal_atomic_percent": {"Al": 23.39, "Si": 16.25, "O": 45.87, "N": 14.48}, "method": "A learned potential (a NEP fitted to r²SCAN) cooled 16 melts of about 401 atoms from 3682 K at 7 K/ps in LAMMPS. Anions were kept from pairing in the melts, and any percentage of N in the name is of the anions. The densities and neighbours are the potential's, at 300 K, over the 16 that stayed amorphous. The mean coordination counts the anions around a cation, which lie within 2.4 Å of Al and 2.1 Å of Si, or 0.1 Å more for nitrogen. The neighbours are counted in the same way. The rest are means over small cells, which the potential quenched faster. r²SCAN in the DFT code relaxed the atoms without spin, in a cell whose volume the potential had set, and HSE06 was run on the result. A gap lies between a cell's highest filled and lowest empty levels at Γ, so tail and defect states count. The formation energy is from the elements' crystals and O₂ and N₂ molecules, with no correction. The quench is many orders of magnitude faster than any real melt's, and the glass has no hydrogen or pores, so a deposited film may be denser or lighter. This composition may crystallise, unmix or lose nitrogen when it is really melted.", "check_against_measurements": {"summary": "This method's density was compared with 56 measurements on bulk silicate, aluminate and oxynitride glasses, of which 23 were new after the potential's last refit. It was 4% low on average and 11% low at worst, in the only glass with Ta, and a change between two glasses was off by 3.7% (root mean square). Only one glass had Ti, and every one with nitrogen also had Mg, Sr, Sc, Y or La. The number density is the same quantity over the known mean mass, so it has the same errors. No deposited film was compared, and nor was any gap, formation energy or coordination number.", "properties": {"density": {"bar": "met", "least_change_taken_as_resolved": "8%"}, "number density": {"bar": "met", "least_change_taken_as_resolved": "8%"}}}, "density_g_per_cm3": {"mean": 2.802, "standard_error": 0.007}, "atoms_per_nm3": {"mean": 83.343, "standard_error": 0.199}, "mean_coordination": {"mean": 4.192, "standard_error": 0.006}, "formation_energy_ev_per_atom": {"mean": -2.526, "standard_error": 0.012}, "r2scan_gap_ev": {"mean": 3.6, "standard_error": 0.113}, "hse06_gap_ev": {"mean": 4.536, "standard_error": 0.117}, "each_glass_density_g_per_cm3": [2.8, 2.777, 2.857, 2.79, 2.83, 2.783, 2.802, 2.779, 2.779, 2.836, 2.823, 2.806, 2.789, 2.814, 2.75, 2.81], "neighbours": {"Al": {"O": {"number": 3.346, "distance_angstrom": 1.83}, "N": {"number": 0.974, "distance_angstrom": 1.896}}, "Si": {"O": {"number": 2.512, "distance_angstrom": 1.651}, "N": {"number": 1.494, "distance_angstrom": 1.722}}}, "small_cells": {"asked": 6, "relaxed": 6, "with_hse06": 6, "whose_relaxation_ended_early": 0, "with_crystalline_order": 0}, "run_times": ["a learned potential's quench at 7 K/ps in LAMMPS, 4 melts to a run, 4 runs (401 atoms): 4,777 to 6,137 s each on 4 vCPUs (AMD EPYC).", "a learned potential's quench of 6 small cells in LAMMPS (83 atoms): 345 s on 4 vCPUs (AMD EPYC).", "r²SCAN relaxation, 6 runs (78 to 83 atoms): 15 to 49 s each on 16 vCPUs (AMD EPYC).", "r²SCAN single point, 6 runs (78 to 83 atoms): 5 to 12 s each on 16 vCPUs (AMD EPYC, Intel Xeon).", "HSE06 single point, 6 runs (78 to 83 atoms): 12 to 23 s each on 16 vCPUs (AMD EPYC)."]}